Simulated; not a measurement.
{"title": "A matched pair for the selective deposition of Mo: Mo(NMe₂)₄, with no inhibitor, on oxidised Co and on SiO₂", "precursor": "Mo(NMe₂)₄ [tetrakis(dimethylamido)molybdenum]", "co-reactant": "H₂ [hydrogen]", "series": ["Selective deposition: Mo(NMe₂)₄ [tetrakis(dimethylamido)molybdenum], with no inhibitor, on two surfaces. The first is each member in turn, and the second is amorphous SiO₂ with 4.1 OH per nm²", "Selective deposition: each precursor, with no inhibitor, on two surfaces. The first is wurtzite CoO(0001) with 5.7 bridging OH per nm² (a model of cobalt's native oxide), and the second is amorphous SiO₂ with 4.1 OH per nm²"], "method": "Plane-wave PAW DFT, on periodic slabs. Learned potentials quenched any glass and proposed the poses and paths, and r²SCAN+rVV10 refined the lowest, so it gives the structures, bond lengths and charges. The other functionals' energies are single points on those structures, with hybrids only where the slab has a gap. A lower pose or path may exist, and only a few sorts of first reaction were searched.", "known_errors": "Such calculations failed our test of whether they predict a measured selectivity. A kinetic rule, which we fixed beforehand, turned their energies into a call of growth on one surface, on the other, or with no selectivity. It was right for 22 of 50 published cases (44%), where always saying “no selectivity” is right for 25. Of the 25 selective cases it got 6 and had 3 backwards, and it called 9 of the other 25 selective. Where all the functionals agreed it was right for 19 of 38. On 24 further cases it got 11, as does that same guess. This tests the slabs, the energies and that rule together, and says nothing of any one energy's accuracy. The simpler comparisons of rates that are given here weren't tested themselves, and neither they nor the methods' agreement should be read as a forecast of whether or where a film grows. Each surface is one small, ideal patch, which is taken to stay as it is. A rate is that of the most reactive site that was found, however scarce, so a face with few such sites can seem as reactive as one with many. Steps, grain boundaries, dirt, later reactions, the precursor's decomposition in the gas and the growth of nuclei are left out, so a ratio of first steps' rates isn't a film's selectivity. This method's transition states missed our check against measurements: r²SCAN+rVV10 put 18 of 19, mostly of small molecules on silicon and metals, lower against the gas than experiments do, and was off by 0.38 eV on average (76% of their mean size, or 3.7 decades in a rate at 250 °C), and rev-vdW-DF2 by 0.30 eV (59%). A second check judged r²SCAN+rVV10's mean errors by pass marks that we fixed beforehand. Its measurements are mostly of small molecules, and its desorptions mostly of weakly bound ones, near 200 K. The 55 free-energy barriers to desorption from metals were 22% off, mostly too high, which passes, but is no better than guessing one value for all (rev-vdW-DF2 was 30% off, mostly too low, and misses). Without Au and Ag r²SCAN+rVV10's error is 32%, which would miss. The 31 on bare oxides and graphite were 18% off, which passes (rev-vdW-DF2 was 29% off, and misses). The 20 prefactors of desorption were 1.5 decades off, mostly too high, which only just passes, but is no better than guessing one value for all. The 16 free-energy barriers to a first reaction on metals were 26% off, mostly too low, which misses (rev-vdW-DF2 was 26% off, mostly too low, and misses). The 14 free-energy barriers to a layer's decomposition on metals were 51% off, mostly too high, which misses, and is no better than guessing one value for all (rev-vdW-DF2 was 50% off, and misses). The worst was four times too high, in a perfect layer that left its fragments no free site, and 3 more layers gave no value. The 10 chances that a precursor reacts at a collision were 4.2 decades off, too high in 8, which misses, and is no better than guessing one value for all (rev-vdW-DF2 was 4.0 decades off, too high in 8, and misses). About half of those references are our estimates from the dose that saturates a face, whereas the calculation is for its best site. The 12 chances that H₂ or CH₄ reacts at a collision with a metal were 1.6 decades off, too high in 12, which passes (rev-vdW-DF2 was 1.0 decades off, too high in 10, and passes). The 43 full layers' densities were 27% off, which misses. On metals the outcome was right for 42 of 43 molecules that react on heating, and 18 of 27 that leave whole, which misses. Another 5 of its slowest cases hadn't ended. No rate was checked for a precursor of Mo, Ru or Hf, on a native oxide, or for any precursor on a layer. On the cobalt oxide, rev-vdW-DF2 and optB88-vdW nearly close the slab's gap (to 0.1 and 0.2 eV, against 0.9 in r²SCAN+rVV10 and 2.6 in HSE06-D3(BJ)), so their values there deserve less trust. For two layers' loss by heat they put the products 0.4 to 1.1 eV (18 to 36%) below r²SCAN+rVV10's, where HSE06-D3(BJ) put them 0.3 eV above. The SiO₂ slab isn't in its lowest form. The values here count from the slab as it was prepared, unless they say otherwise.", "definitions": "Energies are electronic ones, in eV, with no zero-point term. A binding energy, a top and a reaction energy count from the surface and the molecule apart, and are negative where they lie lower. A reaction's top is its highest saddle, or what stands in for one, and its products may lie higher still. Its barrier is that top above the whole molecule's bound state, as it's given. No barrier was searched between that state and the gas or a path's start, so the desorption barrier is taken as the binding's size. A reaction's values are those of the site where its path was followed, and its product may lie lower at another. A table of the fastest reaction's rates takes each method's own fastest at each temperature. A star marks what is bound to the surface, and ·H a molecule or ligand that has taken up a hydrogen.", "rates": {"about": "Rates are by transition-state theory, from each named method's energies on r²SCAN+rVV10's structures, with a value for each temperature. The spread is the range of the methods' logarithms. rev-vdW-DF2 and optB88-vdW are close kin, so their agreement shows little. Gases are ideal, with their translation, rigid rotation, symmetry number and spin. Calculated vibrations are r²SCAN+rVV10's harmonic ones, of the whole molecule and of the surface's light atoms that it engages. A small imaginary one counts as real, and any under 50 cm⁻¹ is raised to that. Estimated vibrations come from a rule of ours, which turns a gas's rigid motions into soft vibrations and is fitted to calculated ones, so their prefactors are only typical ones. On 919 calculated states, most of them outside that fit, it misses the free energy's thermal part by 12% on average (about 13-fold in a rate at 280 °C), and by far more with bulky ligands, so it's shifted to match a like calculated state where there is one. Every site is taken to cover 0.2 nm², to match the calculated one, to ignore its neighbours and to trap each molecule that strikes it while it's empty. Desorption follows from that by detailed balance. “At once” marks a constant over kT/h, about 10¹³ s⁻¹, where this theory fails and no spread is given. A reaction's rate is how fast an unreacted site is converted for good, if that were its only reaction. A product can fall back until its by-product leaves, or until a further step uses it up, which is assumed to take a second. Only the time that a site spends unreacted is counted, so a rate can exceed that step's. A reaction with no barrier, whose product lies below the bound molecule, is taken straight from the gas, with no wait as that molecule, so its rate is an upper limit. The rate includes the wait for a molecule, so it can't exceed the collisions, and methods that all reach that limit may still differ on the barrier. Tunnelling, other conformers and a weakly bound molecule's free gliding are left out, so the spread isn't the whole error. These are single steps on an ideal face, and not rates of growth.", "celsius": [150, 250, 350], "pressures_Pa": {"precursor": 10, "co-reactant": 100}}, "surfaces": {"oxidised Co": {"is": "wurtzite CoO(0001) with 5.7 bridging OH per nm² (a model of cobalt's native oxide)", "note": "A real native oxide is disordered, has the metal beneath it, and is closer to Co(OH)₂ and rock-salt CoO, whose Co has six bonds. Wurtzite stands in for those because a rock-salt slab had several orbital states within about 0.1 eV, between which repeated runs differed. No Hubbard U is applied to Co.", "slab's_band_edges_from_the_vacuum_eV": {"r²SCAN+rVV10": {"highest_filled": -4.19, "lowest_empty": -3.25}, "HSE06-D3(BJ)": {"highest_filled": -5.26, "lowest_empty": -2.65}}}, "SiO₂": {"is": "amorphous SiO₂ with 4.1 OH per nm²", "note": "This is one patch of 1.5 nm² of one glass, whose sites differ from each other and from other patches'. It has strained small rings, and hollows about 5 Å deep.", "slab's_band_edges_from_the_vacuum_eV": {"r²SCAN+rVV10": {"highest_filled": -8.15, "lowest_empty": -1.93}, "HSE06-D3(BJ)": {"highest_filled": -9.09, "lowest_empty": -1.75}}}}, "precursor_on_the_clean_surfaces": {"oxidised Co": {"cell": "1.40 nm², 120 atoms before the gas, 1×1 k-points and 540 eV", "doubts": ["Some of these results are doubtful; see the notes after them."], "whole_molecule": {"held_by": "2 bonds between its Mo and the face's O and 1 bond between its N and the face's Co", "shortest_distances_Å": {"its Mo to the face's O": 2.11, "its N to the face's Co": 2.06}, "its_most_stretched_bond": "Mo–N, by 16%", "bader_charge_of_the_bound_molecule_e": 0.47, "binding_energy_eV": {"r²SCAN+rVV10": -2.0, "rev-vdW-DF2": -2.08, "optB88-vdW": -2.36, "HSE06-D3(BJ)": -1.24, "spread": "1.12 eV (56%)"}, "vibrations": "calculated", "desorption": {"log10_prefactor_per_second_at_250_C": 20.9, "log10_rate_constant_per_second": {"r²SCAN+rVV10": [-1.7, 2.6, 5.6], "rev-vdW-DF2": [-2.7, 1.9, 4.9], "optB88-vdW": [-6.0, -0.8, 2.7], "HSE06-D3(BJ)": [7.4, 10.0, 11.8], "spread": [13.4, 10.8, 9.1]}}}, "fastest_reaction_by_r²SCAN+rVV10_at_250_C": {"equation": "O–H* + Mo(NMe₂)₄ → O–Mo(NMe₂)₃* + HNMe₂", "doubts": ["Some of these results are doubtful; see the notes after them."], "sort": "exchange of its NMe₂ with the face's O–H", "lengths_at_its_top_Å": {"O–H, parting": 1.05, "H–N, forming": 1.59, "Mo–O, forming": 2.18}, "barrier_eV": {"r²SCAN+rVV10": 0.33, "rev-vdW-DF2": 1.03, "optB88-vdW": 0.96, "HSE06-D3(BJ)": -0.07, "spread": "1.10 eV (333%)"}, "reaction_energy_with_the_by_product_in_the_gas_eV": {"r²SCAN+rVV10": -1.69, "rev-vdW-DF2": -1.41, "optB88-vdW": -1.63, "HSE06-D3(BJ)": -1.36, "spread": "0.33 eV (20%)"}, "vibrations": "calculated", "log10_prefactor_per_second_at_250_C": 12.6, "notes_on_the_results": {"doubts": ["The total spin changes on its way, and that crossing wasn't calculated."]}}, "other_reactions": [{"equation": "Mo(NMe₂)₄ → Mo(NMe₂)₃* + NMe₂*, with further changes of bonds", "notes_on_the_results": {"doubts": ["At 250 °C its product mostly falls back.", "Bonds other than its own changed too, and the energies include that."]}}], "notes_on_the_results": {"doubts": ["The face has rearranged under the bound molecule, in that 2 of its Co–O bonds parted. The binding includes that, and no barrier to it was searched for.", "In r²SCAN+rVV10 the bound molecule closes the slab's gap, so part of an electron has probably moved between them, and the binding may depend more than usual on the cell and the functional.", "D3's coefficients for Mo switch near these structures, by a step of about 0.13 eV for each such atom, so HSE06-D3(BJ)'s values are less sure."]}}, "SiO₂": {"cell": "1.45 nm², 101 atoms before the gas, 1×1 k-points and 540 eV", "whole_molecule": {"held_by": "2 hydrogen bonds between its N and the face's H", "shortest_distances_Å": {"its N to the face's H": 1.6}, "bader_charge_of_the_bound_molecule_e": 0.19, "binding_energy_eV": {"r²SCAN+rVV10": -1.38, "rev-vdW-DF2": -1.27, "optB88-vdW": -1.58, "HSE06-D3(BJ)": -1.42, "ωB97M-V": -1.3, "spread": "0.31 eV (22%)"}, "vibrations": "calculated", "desorption": {"log10_prefactor_per_second_at_250_C": 19.6, "log10_rate_constant_per_second": {"r²SCAN+rVV10": [4.1, 7.1, 9.1], "rev-vdW-DF2": [5.4, 8.1, 10.0], "optB88-vdW": [1.8, 5.2, 7.5], "HSE06-D3(BJ)": [3.7, 6.7, 8.8], "ωB97M-V": [5.1, 7.9, 9.8], "spread": [3.6, 2.9, 2.5]}}}, "fastest_reaction_by_r²SCAN+rVV10_at_250_C": {"equation": "O–H* + Mo(NMe₂)₄ → O–Mo(NMe₂)₃* + HNMe₂", "doubts": ["Some of these results are doubtful; see the notes after them."], "sort": "exchange of its NMe₂ with the face's O–H", "reaction_energy_with_the_by_product_in_the_gas_eV": {"r²SCAN+rVV10": -1.19, "rev-vdW-DF2": -1.06, "optB88-vdW": -1.35, "HSE06-D3(BJ)": -1.28, "ωB97M-V": -1.29, "spread": "0.29 eV (24%)"}, "vibrations": "calculated", "notes_on_the_results": {"doubts": ["No barrier was found on the path to its product, so its rate is an upper limit."]}}}}, "co_reactant_on_the_clean_surface": {"oxidised Co": {"cell": "1.40 nm², 120 atoms before the gas, 1×1 k-points and 540 eV", "whole_molecule": {"held_by": "no bond or hydrogen bond, going by distances", "shortest_distances_Å": {"its H to the face's Co": 2.86}, "bader_charge_of_the_bound_molecule_e": -0.01, "binding_energy_eV": {"r²SCAN+rVV10": -0.11, "rev-vdW-DF2": -0.05, "optB88-vdW": -0.08, "HSE06-D3(BJ)": -0.12, "spread": "0.07 eV (64%)"}, "vibrations": "calculated", "desorption": {"log10_rate_constant_per_second": {"r²SCAN+rVV10": [12.8, 12.9, 12.9], "rev-vdW-DF2": ["at once", "at once", "at once"], "optB88-vdW": ["at once", "at once", 13.1], "HSE06-D3(BJ)": [12.7, 12.8, 12.8]}}}, "fastest_reaction_by_r²SCAN+rVV10_at_250_C": {"equation": "OH* + H₂ → H* + H₂O (one of its paths)", "doubts": ["Some of these results are doubtful; see the notes after them."], "sort": "condensation of its H–H with the face's O–H group", "lengths_at_its_top_Å": {"H–H, parting": 0.81, "H–O, forming": 1.74, "Co–H, forming": 1.81}, "barrier_eV": {"r²SCAN+rVV10": 0.41, "rev-vdW-DF2": 0.33, "optB88-vdW": 0.36, "HSE06-D3(BJ)": 0.44, "spread": "0.11 eV (27%)"}, "top_eV": {"r²SCAN+rVV10": 0.3, "rev-vdW-DF2": 0.28, "optB88-vdW": 0.28, "HSE06-D3(BJ)": 0.32, "spread": "0.04 eV (13%)"}, "reaction_energy_with_the_by_product_in_the_gas_eV": {"r²SCAN+rVV10": 0.99, "rev-vdW-DF2": 0.51, "optB88-vdW": 0.64, "HSE06-D3(BJ)": 0.97, "spread": "0.48 eV (48%)"}, "desorption_barrier_of_the_by_product_eV": {"r²SCAN+rVV10": 1.15, "rev-vdW-DF2": 0.73, "optB88-vdW": 0.81, "HSE06-D3(BJ)": 1.19, "spread": "0.46 eV (40%)"}, "vibrations": "calculated and estimated", "notes_on_the_results": {"doubts": ["Its top has no imaginary vibration among the atoms that were moved, so it's very flat, or needs more of the face to move."]}}, "log10_rate_of_the_fastest_reaction_per_site_per_second": {"r²SCAN+rVV10": [-5.0, -2.7, -1.1], "rev-vdW-DF2": [-0.1, 0.9], "optB88-vdW": [-0.9, 0.5, 1.3], "HSE06-D3(BJ)": [-4.8, -2.5, -1.0]}, "other_reactions": [{"equation": "H₂ → H* + H*", "r²SCAN+rVV10": {"top_eV": 0.29, "reaction_energy_eV": -0.16}, "notes_on_the_results": {"doubts": ["At 250 °C its product mostly falls back."]}}, {"equation": "OH* + H₂ → H* + H₂O (one of its paths)", "doubts": ["Some of these results are doubtful; see the notes after them."], "r²SCAN+rVV10": {"top_eV": 0.2, "reaction_energy_with_the_by_product_in_the_gas_eV": 1.33, "the_same_with_the_product_settled_to_a_lower_form_which_the_rates_do_not_use_eV": 0.99}, "notes_on_the_results": {"doubts": ["Its rate has the by-product leave before the product takes its settled form. If the two go together, the reaction may last more readily than its rate says, by up to 3.2 decades in r²SCAN+rVV10 at 250 °C."]}}]}}, "co_reactant_on_what_the_precursor_leaves_at_250_C": {"oxidised Co": {"the_fragment": "It's the product of O–H* + Mo(NMe₂)₄ → O–Mo(NMe₂)₃* + HNMe₂. The fragment is taken as given. By r²SCAN+rVV10 at 250 °C and 10 Pa it forms at 10^4.1 s⁻¹ for each site. That first reaction has doubts of its own. An atom that is called the face's may be the fragment's.", "cell": "1.40 nm², 147 atoms before the gas, 1×1 k-points and 540 eV", "doubts": ["Some of these results are doubtful; see the notes after them."], "whole_molecule": {"held_by": "no bond or hydrogen bond, going by distances", "shortest_distances_Å": {"its H to the face's O": 2.47}, "bader_charge_of_the_bound_molecule_e": -0.01, "binding_energy_eV": {"r²SCAN+rVV10": -0.11, "rev-vdW-DF2": -0.08, "optB88-vdW": -0.12, "HSE06-D3(BJ)": -0.13, "spread": "0.05 eV (45%)"}, "vibrations": "calculated", "desorption": {"log10_rate_constant_per_second": {"r²SCAN+rVV10": ["at once", "at once", "at once"], "rev-vdW-DF2": ["at once", "at once", "at once"], "optB88-vdW": ["at once", "at once", "at once"], "HSE06-D3(BJ)": [12.9, 13.0, 13.0]}}}, "fastest_reaction_by_r²SCAN+rVV10_at_250_C": {"equation": "Mo(NMe₂)₃* + H₂ → MoH(NMe₂)₂* + HNMe₂ (one of its paths)", "doubts": ["Some of these results are doubtful; see the notes after them."], "sort": "transfer of its hydrogen to the fragment's NMe₂", "lengths_at_its_top_Å": {"H–H, parting": 0.95, "H–N, forming": 1.4, "Mo–H, forming": 3.72}, "barrier_eV": {"r²SCAN+rVV10": 0.74, "rev-vdW-DF2": 0.58, "optB88-vdW": 0.64, "HSE06-D3(BJ)": 0.74, "spread": "0.16 eV (22%)"}, "top_eV": {"r²SCAN+rVV10": 0.63, "rev-vdW-DF2": 0.5, "optB88-vdW": 0.53, "HSE06-D3(BJ)": 0.61, "spread": "0.13 eV (21%)"}, "reaction_energy_with_the_by_product_in_the_gas_eV": {"r²SCAN+rVV10": 0.5, "rev-vdW-DF2": 0.4, "optB88-vdW": 0.51, "HSE06-D3(BJ)": 0.16, "spread": "0.35 eV (70%)"}, "vibrations": "calculated", "log10_prefactor_per_second_at_250_C": 11.2, "notes_on_the_results": {"doubts": ["Its saddle is that of one stage of the reaction, and wasn't joined to the reactants and the product, so a higher one may lie on the way."]}}, "log10_rate_of_the_fastest_reaction_per_site_per_second": {"r²SCAN+rVV10": [-4.0, -2.5], "rev-vdW-DF2": [-2.4, -1.2, -0.4], "optB88-vdW": [-2.8, -0.6], "HSE06-D3(BJ)": [-3.8, -2.3, -1.3]}, "other_reactions": [{"equation": "Mo(NMe₂)₃* + H₂ → MoH(NMe₂)₂* + HNMe₂ (one of its paths)", "doubts": ["Some of these results are doubtful; see the notes after them."], "r²SCAN+rVV10": {"top_eV": 0.93, "reaction_energy_with_the_by_product_in_the_gas_eV": 0.63}, "notes_on_the_results": {"doubts": ["Another proposed path, which might be lower, came to nothing in DFT.", "A path with a saddle 0.29 eV lower was passed over, for its poorer product or its other stages."]}}], "notes_on_the_results": {"doubts": ["D3's coefficients for Mo switch near these structures, by a step of about 0.12 eV for each such atom, so HSE06-D3(BJ)'s values are less sure."]}}, "SiO₂": {"the_fragment": "It's the product of O–H* + Mo(NMe₂)₄ → O–Mo(NMe₂)₃* + HNMe₂. The fragment is taken as given. By r²SCAN+rVV10 at 250 °C and 10 Pa it forms at 10^4.1 s⁻¹ for each site. An atom that is called the face's may be the fragment's.", "cell": "1.45 nm², 128 atoms before the gas, 1×1 k-points and 540 eV", "doubts": ["Some of these results are doubtful; see the notes after them."], "whole_molecule": {"held_by": "2 bonds between its H and the face's Mo", "shortest_distances_Å": {"its H to the face's Mo": 1.76}, "its_most_stretched_bond": "H–H, by 23%", "bader_charge_of_the_bound_molecule_e": -0.16, "binding_energy_eV": {"r²SCAN+rVV10": -0.18, "rev-vdW-DF2": -0.11, "optB88-vdW": -0.09, "HSE06-D3(BJ)": 0.1, "ωB97M-V": 0.13, "spread": "0.31 eV (172%)"}, "vibrations": "calculated", "desorption": {"log10_rate_constant_per_second": {"r²SCAN+rVV10": ["at once", "at once", "at once"], "rev-vdW-DF2": ["at once", "at once", "at once"], "optB88-vdW": ["at once", "at once", "at once"], "HSE06-D3(BJ)": ["at once", "at once", "at once"], "ωB97M-V": ["at once", "at once", "at once"]}}}, "fastest_reaction_by_r²SCAN+rVV10_at_250_C": {"equation": "Mo(NMe₂)₃* + H₂ → MoH(NMe₂)₂* + HNMe₂", "sort": "transfer of its hydrogen to the fragment's NMe₂", "lengths_at_its_top_Å": {"H–H, parting": 1.09, "H–N, forming": 1.28, "Mo–H, forming": 1.83}, "barrier_eV": {"r²SCAN+rVV10": 1.02, "rev-vdW-DF2": 1.05, "optB88-vdW": 1.08, "HSE06-D3(BJ)": 0.81, "ωB97M-V": 0.79, "spread": "0.29 eV (28%)"}, "top_eV": {"r²SCAN+rVV10": 0.84, "rev-vdW-DF2": 0.93, "optB88-vdW": 0.99, "HSE06-D3(BJ)": 0.91, "ωB97M-V": 0.92, "spread": "0.15 eV (18%)"}, "reaction_energy_with_the_by_product_in_the_gas_eV": {"r²SCAN+rVV10": 0.84, "rev-vdW-DF2": 0.89, "optB88-vdW": 0.98, "HSE06-D3(BJ)": 0.77, "ωB97M-V": 0.74, "spread": "0.24 eV (29%)"}, "desorption_barrier_of_the_by_product_eV": {"r²SCAN+rVV10": 0.76, "rev-vdW-DF2": 0.66, "optB88-vdW": 0.7, "HSE06-D3(BJ)": 0.56, "ωB97M-V": 0.8, "spread": "0.24 eV (32%)"}, "vibrations": "calculated", "log10_prefactor_per_second_at_250_C": 13.8}, "log10_rate_of_the_fastest_reaction_per_site_per_second": {"r²SCAN+rVV10": [-6.8, -4.7, -3.3], "rev-vdW-DF2": [-8.0, -5.7, -4.2], "optB88-vdW": [-8.6, -6.2, -4.6], "HSE06-D3(BJ)": [-7.6, -5.4, -3.9], "ωB97M-V": [-7.8, -5.6, -4.1], "spread": [1.8, 1.3]}, "notes_on_the_results": {"doubts": ["The bound molecule has a bond far longer than in the gas (H–H, by 23%), so it's only loosely called whole.", "D3's coefficients for Mo switch near these structures, by a step of about 0.09 eV for each such atom, so HSE06-D3(BJ)'s values are less sure."]}}}, "comparison": {"about": "These are calculated steps on ideal slabs, and no forecast of whether or where a film grows, even where the methods agree. A rule that we built on such steps called 22 of 50 published cases of selective deposition rightly (44%), where always saying “no selectivity” gets 25. What follows comes from the same states as the rates above. The precursor's uptake is how often an empty site gains it for at least a second. Where the bound molecule stays that long, every collision is assumed to count, less any that a calculated saddle before that state turns back. Otherwise it's the collisions times the chance of its likeliest reaction that leaves its central atom there. It has a range where a product can fall back or carry that atom off, or where the whole molecule, if it ignored its neighbours, would fill most sites but leaves within a second, as the further step that uses that state up takes a second or no time. Where r²SCAN+rVV10 has a by-product leave within that second, its calculated exit is the further step, and gives no range.", "log10_of_the_precursor's_uptake_on_oxidised Co_over_that_on_SiO₂": {"r²SCAN+rVV10": [0.0, 0.0, 0.0], "rev-vdW-DF2": [0.0, 0.0, -0.3], "optB88-vdW": [0.0, 0.0, 0.0], "HSE06-D3(BJ)": [0.0, 0.0, 0.0], "spread": [0.0, 0.0, 0.3]}, "at_250_C": "By r²SCAN+rVV10, on oxidised Co the precursor is taken up by reacting (O–H* + Mo(NMe₂)₄ → O–Mo(NMe₂)₃* + HNMe₂), at about 10^4 s⁻¹. On SiO₂ the precursor is taken up by reacting (O–H* + Mo(NMe₂)₄ → O–Mo(NMe₂)₃* + HNMe₂), at about 10^4 s⁻¹. On SiO₂ DFT didn't search for a barrier on the way to that path's start, so the rate may be too high. Its calculated uptake is within tenfold on the two by all 4 methods. It's over 1 s⁻¹ on both by all 4 methods."}, "run_times": {"about": "Measured hours of all the calculations that this pair draws on, most of which other records share. A card is a GPU.", "programs": ["dft", "dft", "PET-MAD-S 1.6.0", "PET-OMat-S 1.0.0", "simple-dftd3 1.7"], "r²SCAN+rVV10": {"core_hours": 1766.2, "card_hours": 1.12}, "rev-vdW-DF2": {"core_hours": 34.07}, "optB88-vdW": {"core_hours": 49.91}, "HSE06-D3(BJ)": {"core_hours": 219.32, "card_hours": 0.21}, "ωB97M-V": {"core_hours": 35.13, "card_hours": 0.09}, "searches, and other runs": {"core_hours": 238.71, "card_hours": 0.26}}}